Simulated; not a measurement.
{"formula": "Cs2VCl5F", "space_group": "I4mm", "property": "relaxed structure and formation energy", "method": {"name": "r²SCAN+U+rVV10 (U = 1 eV on V)", "program": "dft", "known_error": "On oxides and halides with a U in our tests, it missed measured formation enthalpies by 0.03 eV per atom and volumes by 2% on average. Its competing phases and elements may have used any of our builds. Put on one zero, their energies agreed within 0.13 meV per atom in nine of ten, but about one magnetic run in fifty ended in another state."}, "notes": ["A learned potential took the relaxation's first steps, and DFT finished it. No distortion of lower symmetry was looked for, except any that an order of spins or orbitals brings, so the crystal may be unstable against one.", "The hull is built from a list of measured and predicted phases of these elements, in the same method. Most of those were relaxed by a learned potential and then loosely by DFT, which in a few left the potential's cell as it was.", "The energies of the metals with a U, and of O₂, F₂ and Cl₂, each have a shift that is fitted to measured formation enthalpies.", "In our tests on fluorides of Cr and Co, the method favoured the metal's higher valence by about 0.2 eV per metal atom, which bears on the energy above the hull.", "A label such as Cl1 counts that element's sites, in the structure's order.", "The formation energy is relative to bcc Cs, V's fitted energy, Cl₂'s fitted energy and F₂'s fitted energy.", "Our list of phases has no other structure of this formula, so none was compared.", "Its gap is called direct or indirect in the zone of the magnetic cell, which is twice as large as the crystal's primitive cell and folds its bands.", "In our tests on five chlorides and bromides, the gap in r²SCAN with a U was up to 1.5 eV too narrow. We have tested no fluoride, whose gap may be several eV too narrow.", "r²SCAN+U+rVV10 can choose the wrong magnetic order, or give one to a crystal that really has none.", "A U can give moments to a compound with one d electron that really has none, as it does the metal SrVO₃, and VO₂, whose ions really pair."], "caution": "Some of these results are doubtful; see the notes after them.", "structure": {"cell": {"a": 7.192, "c": 9.827}, "sites": [["Cs", "4b", 0, 0.5, 0], ["V", "2a", 0, 0, 0.2512], ["Cl", "2a", 0, 0, 0.017], ["Cl", "8c", 0.2308, 0.2308, 0.2504], ["F", "2a", 0, 0, 0.4315]], "relaxed_in": "r²SCAN+U+rVV10 (U = 1 eV on V)", "before_relaxation": {"source": "a calculated one from the Alexandria database", "space_group": "I4mm", "cell": {"a": 7.49, "c": 10.2}, "sites": [["Cs", "4b", 0, 0.5, 0], ["V", "2a", 0, 0, 0.25], ["Cl", "2a", 0, 0, 0.0232], ["Cl", "8c", 0.2242, 0.2242, 0.2506], ["F", "2a", 0, 0, 0.4283]]}}, "values": {"formation_energy_eV_per_atom": -2.057, "energy_above_hull_meV_per_atom": 2, "band_gap_eV": 1.37, "gap_is_direct": true, "least_direct_gap_eV": 1.37, "density_g_per_cm3": 3.35, "volume_Å3_per_atom": 28.24, "magnetic_order": "antiferromagnetic", "kind_of_order_is_decided_in_this_method": true, "net_moment_μB_per_formula_unit": 0.0, "dimensions_of_bonding": 3, "is_polar": true, "nearest_neighbours_Å": {"V–F": 1.77, "V–Cl": 2.3, "Cs–Cl": 3.54}, "neighbours": {"Cs": "10 Cl (8 at 3.54 and 2 at 3.60 Å) and 2 F at 3.66 Å [CsCl₁₀F₂ cuboctahedron]", "V": "1 F at 1.77 Å and 5 Cl (1 at 2.30 and 4 at 2.35 Å) [VFCl₅ octahedron]", "Cl1": "1 V at 2.30 Å and 4 Cs at 3.60 Å", "Cl2": "1 V at 2.35 Å and 4 Cs at 3.54 Å", "F": "1 V at 1.77 Å and 4 Cs at 3.66 Å"}, "lowest_mixture_of_other_formulas": [{"formula": "Cs2VCl6", "space_group": "I4/mmm", "share_of_atoms": 0.833, "formation_energy_eV_per_atom": -1.831, "structure_is_from": "the Materials Project"}, {"formula": "Cs2VF6", "space_group": "Cmcm", "share_of_atoms": 0.167, "formation_energy_eV_per_atom": -3.2, "structure_is_from": "the Materials Project"}], "energy_above_that_mixture_meV_per_atom": 2}, "notes_on_the_results": {"notes": ["The relaxed crystal is itself among the listed phases, one from Alexandria.", "The spins lie 7.1 Å or more apart and hardly couple, so they would be paramagnetic at all but the lowest temperatures.", "Occupations of the d shells' natural orbitals, out of 1 for each spin, with U = 1 eV on V: V, majority 0.99, 0.39, 0.36, 0.20 × 2 and minority 0.34, 0.33, 0.16 × 2, 0.11.", "The electrons with a U may settle in several states, and this is the lowest that a search found in this cell."]}, "run_times": {"relaxation_and_ground_state": ["The learned potential PET-OMat, first guess at the structure, which DFT may not use (9 atoms): 7 s on 4 vCPUs (AMD EPYC).", "r²SCAN+U+rVV10 single point, 12 runs: from 13 s (9 atoms, 32 k-points, spin-polarised, light settings) to 49 s (9 atoms, 144 k-points, spin-polarised) on 4 vCPUs (Intel Xeon), summing to 4.7 min.", "r²SCAN+U+rVV10 single point (18 atoms, 72 k-points, spin-polarised): 10 s on 16 vCPUs (AMD EPYC).", "r²SCAN+U+rVV10 search for the lowest filling of the orbitals, 2 runs (spin-polarised, light settings): 29 s (18 atoms, 4 k-points) and 77 s (9 atoms, 2×2×2 k-mesh) on 4 vCPUs (Intel Xeon).", "r²SCAN+U+rVV10 relaxation (9 atoms, 45 k-points, spin-polarised, 6 steps): 8 s on 16 vCPUs (AMD EPYC).", "r²SCAN+U+rVV10 single point with band energies, 2 runs (18 atoms, 72 k-points, spin-polarised): 15 s (bands at 13 k-points) and 50 s (bands at 43 k-points) on 16 vCPUs.", "Together these used 48 vCPU-minutes."]}}